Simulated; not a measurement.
{"formula": "CaMg3(CO3)4", "space_group": "R32", "property": "point defect", "of": {"defect": "interstitial H"}, "method": {"name": "HSE06 supercell at one k-point, with the atoms held where r²SCAN left them after a search in PBEsol, and corrected for its size", "program": "VASP 6.6.1, with our DFT code for the band gap and the permittivities, and pydefect 0.10.1 for the correction", "known_error": "Hydrogen's levels were 0.09 eV from measured ones on average in eight semiconductors, though in wide gaps it came out deep where a shallow state is also seen."}, "notes": ["Charges from +1 to −1 were calculated, in a supercell of 80 atoms whose images lie 9.5 Å apart. There, at one mean-value k-point, away from Γ, VASP relaxed eleven defect structures with PBEsol, and then, with r²SCAN, the best at each charge that the defect held. A relaxation stops, often at its first step in the second functional, once it is predicted to gain under 4 meV more in the first or 8 meV in the second, and that gain is counted. One that runs out of steps may have up to 50 meV left. The size correction (after Kumagai and Oba) uses a static permittivity of 7.8 to 8.5 by axis.", "Only its likeliest places were calculated, so a lower one may have been missed. Only the nearest neighbours are listed, so longer bonds may be left out.", "The remaining notes are on the crystal's structure and ground state.", "The gap in r²SCAN is typically 20 to 30% too narrow, by our tests."], "caution": "Some of these results are doubtful; see the notes after them.", "values": {"host_band_gap_eV": 7.04, "stable_charges": [1, -1], "transition_levels": [{"charges": "+1/-1", "above_valence_band_eV": 3.77, "below_conduction_band_eV": 3.26}]}, "structure": {"cell": {"a": 9.507, "c": 7.773}, "sites": [["Ca", "3a", 0, 0, 0], ["Mg", "9d", 0.5438, 0, 0], ["C", "3b", 0, 0, 0.5], ["C", "9e", 0.4553, 0, 0.5], ["O", "9e", 0.5909, 0, 0.5], ["O", "9e", 0.8649, 0, 0.5], ["O", "18f", 0.0106, 0.2088, 0.1826]], "relaxed_in": "r²SCAN", "starting_structure": "a measured one from the Crystallography Open Database"}, "ground_state": {"method": "r²SCAN", "program": "our DFT code", "energy_above_hull_meV_per_atom": 5, "magnetic_order": "none"}, "notes_on_the_results": {"notes": ["VASP then ran HSE06 on three of the defect's structures and on the perfect cell, with the atoms held. Those are the states that were stable in r²SCAN or might become so, and the hybrid hasn't tested any other charge. The valence-band top is the perfect cell's highest level, moved by r²SCAN's step from its k-point to the true top, and the gap of 7.0 eV is HSE06's by our DFT code.", "As the Fermi level rises through the gap, the defect's charge goes from +1 to −1. (+1/−1) lies 3.77 eV above the valence-band top and 3.26 eV below the conduction-band bottom. It takes more than one electron at once (negative U), and there the charge 0 lies 1.16 eV higher.", "Counting from the valence-band top, the study from r²SCAN's energies, in the same gap, has (+1/−1) at 3.68 eV.", "At a charge of +1, it has 1 O at 1.08 Å. At a charge of −1, it has 1 C at 1.10 Å.", "HSE06 often makes so wide a gap too narrow, by a few tenths of an eV or, in the widest, by over 2 eV, so levels may lie further from one edge or both than is given, and one just inside the true gap may be missed."]}, "run_times": {"this_property": ["Our DFT code, r²SCAN single point (20 atoms, 54 k-points): 12 s on 4 vCPUs (AMD EPYC).", "Our DFT code, HSE06 single point with band energies (20 atoms, 3×3×3 k-mesh, bands at 4 k-points): 36 s on 16 vCPUs (AMD EPYC).", "Our DFT code, r²SCAN single point with band energies (20 atoms, 100 k-points, bands at 4 k-points): 14 s on 4 vCPUs (AMD EPYC).", "Our DFT code, r²SCAN DFPT Γ-point phonons, permittivity and Born charges with their ground state (20 atoms, 54 k-points, further k-points of its own for the field's response): 31 s on 16 vCPUs (AMD EPYC).", "pydefect, finite-size charge corrections, 13 runs: 2 to 3 s each on 4 vCPUs, summing to 27 s.", "Its runs, timed or not, include those on the perfect crystal, and the semilocal search for the defect's structures."]}}